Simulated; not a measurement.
{"formula": "SrZn3Sn2", "space_group": "C2/m", "property": "band gap", "method": {"name": "HSE06, without phonons or spin–orbit coupling", "program": "dft", "known_error": "In our tests HSE06 closed several narrow gaps, of up to 0.3 eV, and an optical one of 0.75 eV. A zero can also be false where the real crystal has a lower symmetry."}, "notes": ["The remaining notes are on the crystal's structure and ground state.", "r²SCAN puts grey tin, the reference for Sn, about 0.1 eV per atom too far below white tin, the metal (against the real difference in Mehl et al., arXiv:2010.07168). So a metal's formation energy can be about 0.1 eV too high for each Sn atom, as our fit to measured intermetallics also finds, with a wide scatter. That changes its energy above the hull only where elemental Sn is a competing phase."], "caution": "The crystal's structure or ground state is in some doubt; see the notes after the results.", "structure": {"cell": {"a": 17.223, "b": 4.556, "c": 7.756, "beta": 111.18}, "sites": [["Sr", "4i", 0.1414, 0, 0.08], ["Zn", "4i", 0.0439, 0, 0.4058], ["Zn", "4i", 0.336, 0, 0.5677], ["Zn", "4i", 0.361, 0, 0.2463], ["Sn", "4i", 0.2055, 0, 0.6819], ["Sn", "4i", 0.4951, 0, 0.8075]], "relaxed_in": "r²SCAN", "starting_structure": "a calculated one from the Alexandria database"}, "values": {"band_gap_eV": 0.0, "band_gap_with_spin_orbit_eV": null}, "ground_state": {"method": "r²SCAN", "program": "dft", "energy_above_hull_meV_per_atom": 105, "band_gap_eV": 0.0, "band_gap_with_spin_orbit_eV": 0.0, "magnetic_order": "none"}, "notes_on_the_results": {"notes": ["HSE06 with spin–orbit coupling wasn't run, since so plain a metal would have no gap with it either.", "The remaining notes are on the crystal's structure and ground state.", "The crystal's relaxation moved far from the starting structure."]}, "run_times": {"this_property": ["HSE06 single point with band energies (12 atoms, 72 k-points, bands at 13 k-points): 64 s on 16 vCPUs (Intel Xeon)."]}}